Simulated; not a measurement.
{"formula": "Ba5Au2Ga2", "space_group": "Cmce", "property": "Bader charges", "method": {"name": "r²SCAN, with Bader's analysis of the density", "program": "our DFT code", "known_error": "In our tests on over 100 crystals, our DFT code's and VASP's mean charges of an element differed by 0.01 e in the median, and by about 0.3 e at most, in perchlorates, where our DFT code's match a calculation with all the electrons."}, "notes": ["Sites are numbered by element in the order of the structure's list, and are given only where an element's atoms differ by 0.05 e or more.", "A Bader charge is not an oxidation state: in a salt it's usually smaller, and in an alloy it also counts how the atoms share the space.", "Our own script averages the atoms' charges, and gives any maximum of the density on a bond between two like atoms of a non-metal or metalloid to those atoms.", "Electrons between the atoms, as in an electride, count as an atom's unless the density has a maximum there.", "The values leave out spin–orbit coupling."], "structure": {"cell": {"a": 17.887, "b": 8.521, "c": 8.72}, "sites": [["Ba", "4a", 0, 0, 0], ["Ba", "16g", 0.1445, 0.1704, 0.3284], ["Au", "8d", 0.1993, 0, 0], ["Ga", "8f", 0, 0.0992, 0.6037]], "relaxed_in": "r²SCAN", "starting_structure": "a calculated one from the Alexandria database"}, "values": {"mean_charges_e": {"Ba": 1.12, "Au": -1.47, "Ga": -1.33}, "charges_of_unlike_sites_e": {"Ba1": 1.07, "Ba2": 1.13}, "mean_basin_volumes_Å3": {"Ba": 32.2, "Au": 45.0, "Ga": 40.8}}, "ground_state": {"method": "r²SCAN", "program": "our DFT code", "energy_above_hull_meV_per_atom": 28, "magnetic_order": "none"}, "run_times": {"this_property": ["Our DFT code, r²SCAN single point with Bader charges (18 atoms, 144 k-points): 33 s on 16 vCPUs (Intel Xeon)."]}}